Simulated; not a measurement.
{"formula": "TlBaVO4", "space_group": "Pnma", "property": "electronic permittivity and Born charges", "method": {"name": "HSE06 perturbation theory, with the ions held, on the structure from r²SCAN", "program": "dft", "known_error": "In our tests of HSE06 on 19 crystals without moments, the electronic permittivity was typically 2% from the measured one, and at worst 35% too low."}, "notes": ["The indices and the reflectance, at normal incidence, hold well below the gap and above the vibrations, and the polarisability is by Clausius and Mossotti's relation. A single permittivity is a mean over directions, and the single index and the reflectance follow from the mean electronic permittivity. The principal indices are listed lowest first, and the birefringence is their spread.", "Tensors have x along a and y in the plane of a and b, and a Born tensor is that of the atom at its site's listed position, with a row for each direction of the field. An element's sites are numbered in the structure's order.", "The values leave out spin–orbit coupling.", "The remaining notes are on the crystal's structure and ground state.", "In our tests on thirteen oxides of pentavalent V, the gap in r²SCAN was from 13% narrower than the measured one to 30% wider, and more often wider.", "With spin–orbit coupling a gap in r²SCAN is usually too narrow, so it needn't be nearer the real one than the gap without."], "caution": "Some of these results are doubtful; see the notes after them.", "values": {"electronic_permittivity": 3.91, "refractive_index": 1.98, "principal_refractive_indices": [1.94, 1.991, 1.999], "birefringence": 0.06, "reflectance_below_the_gap": 0.108, "electronic_polarisability_Å3_per_formula_unit": 14.4, "electronic_permittivity_tensor": [[3.96, 0, 0], [0, 4.0, 0], [0, 0, 3.76]], "born_charges_e": [{"site": "Tl", "mean": 1.91, "tensor": [[2.04, 0, -0.05], [0, 2.08, 0], [0.02, 0, 1.61]]}, {"site": "Ba", "mean": 3.0, "tensor": [[2.92, 0, 0.02], [0, 2.9, 0], [-0.12, 0, 3.17]]}, {"site": "V", "mean": 3.51, "tensor": [[3.72, 0, -0.12], [0, 3.68, 0], [0.01, 0, 3.13]]}, {"site": "O1", "mean": -1.99, "tensor": [[-3.89, 0, 0.24], [0, -0.96, 0], [0.08, 0, -1.12]]}, {"site": "O2", "mean": -2.07, "tensor": [[-1.64, 0, -0.73], [0, -1.55, 0], [-0.43, 0, -3.02]]}, {"site": "O3", "mean": -2.18, "tensor": [[-1.58, -0.58, -0.39], [-0.57, -3.08, -0.87], [-0.13, -0.72, -1.88]]}]}, "structure": {"cell": {"a": 7.926, "b": 5.897, "c": 10.452}, "sites": [["Tl", "4c", 0.171, 0.25, 0.0723], ["Ba", "4c", 0.496, 0.25, 0.7961], ["V", "4c", 0.2201, 0.25, 0.4201], ["O", "4c", 0.0049, 0.25, 0.4269], ["O", "4c", 0.2928, 0.25, 0.5751], ["O", "8d", 0.2143, 0.5073, 0.8448]], "relaxed_in": "r²SCAN", "starting_structure": "a measured one from the Crystallography Open Database"}, "ground_state": {"method": "r²SCAN", "program": "dft", "energy_above_hull_meV_per_atom": 0, "magnetic_order": "none"}, "notes_on_the_results": {"notes": ["The structure's stability wasn't tested in HSE06. In r²SCAN a vibration at Γ is imaginary, at 21i cm⁻¹."]}, "run_times": {"this_property": ["HSE06 single point (28 atoms, 8 k-points): 24 s on 16 vCPUs (Intel Xeon).", "HSE06 DFPT permittivity and Born charges with their ground state (28 atoms, 8 k-points, further k-points of its own for the field's response): 2.1 min on 16 vCPUs (Intel Xeon).", "Together these used 40 vCPU-minutes."]}}